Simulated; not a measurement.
{"formula": "WC", "space_group": "P-6m2", "property": "the elastic constants, and the bulk, shear and Young's moduli", "method": {"name": "small strains, starting from the crystal as relaxed in LDA", "program": "our DFT code", "run_in": "LDA", "as_run": ["Our DFT code strained the relaxed crystal, in LDA."], "in_general": "The cell is strained slightly along each independent direction, its atoms are relaxed, and the elastic constants are read from the stresses, in the ground state's own method and magnetic order. The moduli are Hill's means for a dense polycrystal at 0 K. They say how a perfect crystal gives at first, and nothing of when it yields or breaks. Our DFT code, VASP or ABINIT gives the forces and stresses, and our own scripts fit the constants to them. Outside our DFT code they also relax the atoms, and they correct VASP's stress for its cutoff."}, "notes": ["Our DFT code strained the relaxed crystal, in LDA."], "structure": {"cell": {"a": 2.884, "c": 2.812}, "sites": [["W", "1a", 0, 0, 0], ["C", "1d", "1/3", "2/3", 0.5]], "relaxed_in": "LDA", "starting_structure": "a measured one from the Crystallography Open Database"}, "values": {"bulk_modulus_in_GPa": 425, "shear_modulus_in_GPa": 304, "Young's_modulus_in_GPa": 735}, "notes_on_the_results": {"notes": ["Elastic constants in GPa (atoms relaxed under strains of about 2%, x along a and y in the plane of a and b): C₁₁ = 758, C₁₂ = 257, C₁₃ = 197, C₃₃ = 1022, C₄₄ = 330.", "A polycrystal, by Hill's mean: bulk modulus 425 GPa, shear modulus 304 GPa, Young's modulus 735 GPa, Poisson's ratio 0.21."]}, "run_times": {"this_calculation": ["Our DFT code, LDA relaxation in a fixed cell for the elastic constants, 2 runs (2 atoms, 22,736 k-points, 1 step): 23 s each on 4 vCPUs (Intel Xeon).", "Our DFT code, LDA relaxation in a fixed cell for the elastic constants, 2 runs (2 atoms, 22,736 k-points, 3 steps): 68 to 74 s each on 16 vCPUs (Intel Xeon).", "Together these used 41 vCPU-minutes."]}}